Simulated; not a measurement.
{"film": "amorphous ZrSiO₄", "guest": "Cd", "charge": "+2", "method": "Plane-wave PAW DFT in our DFT code, at Γ, in fixed periodic cells with one added atom of the guest. Many starts were proposed by a learned potential, and r²SCAN found every structure here, with a cutoff of 330 eV, coarse grids and a held total spin. Energies are single points at those structures, with a free spin and the program's search for lower electronic states, in r²SCAN, r²SCAN+rVV10 and PBEsol at 570 eV, and in HSE06 and DD-PBE0 at 510 eV. (The cutoffs are smooth, and the program's warnings quote their upper ends, 10% higher.) Another method may prefer another site, spin or path than r²SCAN's. DD-PBE0 is PBE0 with 1/ε∞ of exact exchange, here 0.3. A full shell with a wide gap was tested for a magnetic state only in r²SCAN. There is no spin–orbit coupling, and no thermal or zero-point term. A cell's highest filled and lowest empty Kohn–Sham levels are given where they lie at the guest, shifted for its images, which can put them outside the gap.", "cells": "The film is modelled by 6 periodic cells, with no surface, which were chosen from 8 for a low energy, a wide gap and few dangling bonds. First the learned potential PET-MAD-S 1.6 quenched them from the melt at a median rate of about 70 K/ps, with springs to keep hot anions from pairing. r²SCAN, in an earlier build of our DFT code, then aged each by keeping whichever of over 100 local disturbances lowered it, and r²SCAN+rVV10 relaxed it to zero stress. This record uses 2 of them.", "check_against_measurements": "This film and charge haven't been checked. In the method's main check, which it missed, singly charged ions' barriers in SiO₂ and As₂Se₃ were about a quarter too low. Six looser comparisons were from 56% too low to 31% too high, and four disputed or doubtful measurements were missed by factors of 2 to 9.", "known_errors": "Cells' barriers scatter by a median 21% of their mean. A missed chain leaves a barrier too high, and a missed site too low. Searched twice as hard from another seed, 11 barriers under 2.8 eV moved by a mean of 7% (37% at worst). Higher ones are usually too high: 11 moved by a mean of 12% (39% at worst), mostly downwards. The RPA, at r²SCAN's structures, differed from 113 full shells' barriers by a mean of 4%, and VASP's r²SCAN from 14 barriers by 1%. In cells four times as large, 9 barriers at charge +1 moved by a mean of 1.4%, and 3 other saddles weren't found again. Real films have rarer and deeper traps, and other defects, than a few small cells do.", "film_alone": {"atoms_in_a_cell": {"O": 72, "Si": 18, "Zr": 18}, "density_g_per_cm3": 3.84, "r²SCAN_permittivity_at_Γ_as_a_median_of_three_cells": {"static": 10.43, "optical": 3.29}, "gap_at_Γ_eV": {"r²SCAN": 4.34, "r²SCAN+rVV10": 4.32, "PBEsol": 3.81, "HSE06": 5.51, "DD-PBE0": 6.78}}, "definitions": "A cell's barrier is the highest top on the lowest chain of hops found that takes the guest from its lowest site to a site at least 10 Å away, and counts from the lowest site. The search, in r²SCAN, pulled the guest from the low sites in many directions, ran elastic bands between some of them, converged the saddles that mattered, and relaxed to both sides of each. The other methods were run only at the first site and r²SCAN's one or two highest tops, so they can miss their own highest. It's that atom's own barrier, with no field and no other defect. The charge is the whole cell's, and the barrier has no correction for its images. The film's strain energy is that of its atoms as they stand, with the guest taken away, over the untouched film. Its lasting change compares the last site with the first, each emptied and relaxed. Two of the film's atoms count as bonded up to 0.33 Å over their covalent radii's sum, unless both are Si, Ge, B or P and they share two or more N, O or C neighbours. A bond is listed as broken or made only if their distance also changes by over 0.5 Å, and a metal's contacts with metals, Si or Ge aren't listed.", "this_charge's_mean_energy_over_the_stablest_at_mid-gap_eV": {"r²SCAN": 0.0, "HSE06": 0.0}, "mean_barrier_eV": {"r²SCAN": 2.12, "r²SCAN+rVV10": 2.14, "PBEsol": 1.94, "HSE06": 2.06, "DD-PBE0": 2.1}, "methods_spread_percent_of_r²SCAN's": 9, "methods_agree_on_the_cells'_order": true, "rates": {"about": "log₁₀ of the rate a second of such a move, from each method's mean barrier, with an assumed prefactor of 10¹³ a second, no field, and the film and the charge unchanged. An error of 0.2 eV is 1.5 powers of ten at 400 °C.", "100 °C": {"r²SCAN": -15.6, "r²SCAN+rVV10": -15.9, "PBEsol": -13.2, "HSE06": -14.8, "DD-PBE0": -15.4, "r²SCAN's_slowest_and_fastest_cells": [-18.7, -12.5]}, "400 °C": {"r²SCAN": -2.9, "r²SCAN+rVV10": -3.0, "PBEsol": -1.5, "HSE06": -2.4, "DD-PBE0": -2.7, "r²SCAN's_slowest_and_fastest_cells": [-4.6, -1.2]}}, "by_cell": {"cell 1": {"search": "287 pulls and 9 bands met 48 sites and 13 converged saddles, in 8,815 force calls, of which the last 3,913 gained little or nothing.", "barrier_eV": {"r²SCAN": 1.89, "r²SCAN+rVV10": 1.91, "PBEsol": 1.61, "HSE06": 1.81, "DD-PBE0": 1.81}, "r²SCAN": {"lowest_site": {"film's_bonds_changed": {"broken": {"Zr–O": 1}, "made": {"Zr–O": 4}}, "neighbours_Å": "O 2.25, O 2.26, O 2.43, O 2.46, O 2.50, O 2.60", "guest's_Bader_charge_e": 1.39, "cell's_moment_μB": 0, "lowest_empty_level": {"over_the_film's_valence_edge_eV": 3.69, "share_on_the_guest": 0.32}, "film's_strain_energy_eV": 1.71, "atoms_within_3.6_Å_of_the_guest_xyz": "O -1.31 -1.76 -0.48; O -1.34 0.96 1.55; O 1.13 -0.04 2.15; O -1.11 1.37 -1.71; O 2.38 0.24 -0.72; O 0.76 -1.19 -2.18; Si 1.97 -0.12 -2.31; O -0.92 -1.50 2.67; O 1.34 1.31 -2.79; Zr -1.67 -2.73 1.23; Si -0.14 1.89 -2.97; Zr -0.86 -2.48 -2.36; Si 2.22 1.06 2.55"}, "highest_top": {"distance_from_the_lowest_site_Å": 7.9, "film's_bonds_changed_since_then": {"broken": {"Zr–O": 1}}, "neighbours_Å": "O 2.13, O 2.13, O 2.18, O 2.37, O 2.68", "guest's_Bader_charge_e": 1.26, "cell's_moment_μB": 0, "film's_strain_energy_eV": 2.01, "atoms_within_3.6_Å_of_the_guest_xyz": "O 0.34 1.38 -1.58; O 1.21 -1.61 0.69; O -2.03 0.77 0.18; O 0.30 0.18 2.35; O -1.67 -1.03 -1.83; Si 1.40 -1.01 2.22; Si -2.64 0.16 -1.21; Zr -1.34 1.75 2.15; O -0.60 2.99 0.61; O -1.60 -2.64 0.67; Zr -0.39 0.26 -3.19; Zr 2.54 1.04 -1.71; O 3.07 1.01 0.21; O 1.58 -0.51 -2.80; Zr 0.19 -3.26 0.09; O -2.17 1.28 -2.34; Zr -1.25 2.98 -1.39"}, "hops": [{"top_eV": 1.05, "neighbours_at_the_top_Å": "O 2.24, O 2.31, O 2.46, O 2.56, O 2.64", "next_site_eV": 0.04, "neighbours_there_Å": "O 2.15, O 2.31, O 2.38, O 2.40", "guest_moves_Å": 5.3, "film's_largest_move_Å": 0.4, "lesser_sites_passed": 1}, {"top_eV": 1.16, "neighbours_at_the_top_Å": "O 2.17, O 2.22, O 2.23, O 2.40, O 2.69", "next_site_eV": 0.05, "neighbours_there_Å": "O 2.23, O 2.28, O 2.50, O 2.52, O 2.54", "guest_moves_Å": 5.3, "film's_largest_move_Å": 0.5, "lesser_sites_passed": 1}, {"top_eV": 1.89, "neighbours_at_the_top_Å": "O 2.13, O 2.13, O 2.18, O 2.37, O 2.68", "next_site_eV": 0.01, "neighbours_there_Å": "O 2.22, O 2.30, O 2.32, O 2.38, O 2.40, O 2.56", "guest_moves_Å": 5.2, "film's_largest_move_Å": 0.6, "lesser_sites_passed": 2}, {"top_eV": 0.48, "neighbours_at_the_top_Å": "O 2.10, O 2.10, O 2.24, O 2.35", "next_site_eV": 0.2, "neighbours_there_Å": "O 2.14, O 2.19, O 2.26, O 2.26, O 2.32", "guest_moves_Å": 2.3, "film's_largest_move_Å": 0.8}, {"top_eV": 1.15, "neighbours_at_the_top_Å": "O 2.18, O 2.21, O 2.27, O 2.30", "next_site_eV": 0.82, "neighbours_there_Å": "O 2.19, O 2.19, O 2.31, O 2.32, O 2.35", "guest_moves_Å": 1.8, "film's_largest_move_Å": 1.8, "lesser_sites_passed": 1}, {"top_eV": 1.14, "neighbours_at_the_top_Å": "O 2.24, O 2.24, O 2.32, O 2.67", "next_site_eV": 1.05, "neighbours_there_Å": "O 2.27, O 2.32, O 2.34, O 2.35", "guest_moves_Å": 1.3, "film's_largest_move_Å": 0.5}], "film's_bonds_changed_at_the_end": {"broken": {"Zr–O": 8}, "made": {"Zr–O": 1}}, "lasting_change_in_the_film_eV": 0.0}}, "cell 2": {"search": "429 pulls and 13 bands met 93 sites and 34 converged saddles, in 13,689 force calls, of which the last 3,711 gained little or nothing. It had gone on from a lower site that was found after it first ended.", "barrier_eV": {"r²SCAN": 2.35, "r²SCAN+rVV10": 2.36, "PBEsol": 2.27, "HSE06": 2.31, "DD-PBE0": 2.39}, "r²SCAN": {"lowest_site": {"film's_bonds_changed": {"broken": {"Zr–O": 4}, "made": {"Zr–O": 4}}, "neighbours_Å": "O 2.22, O 2.29, O 2.40, O 2.42, O 2.50", "guest's_Bader_charge_e": 1.43, "cell's_moment_μB": 0, "film's_strain_energy_eV": 2.13, "atoms_within_3.6_Å_of_the_guest_xyz": "O -1.95 -0.96 -0.47; O 1.11 -1.01 -1.74; O -0.04 -1.28 2.03; O 1.87 0.42 1.48; O -0.28 2.10 1.32; O -1.38 1.52 -1.76; Zr 0.55 0.40 3.12; Si 2.16 -0.05 -2.55; Zr -2.48 -0.05 -2.35"}, "highest_top": {"distance_from_the_lowest_site_Å": 5.3, "film's_bonds_changed_since_then": {"broken": {"Zr–O": 2}}, "neighbours_Å": "O 2.21, O 2.24", "guest's_Bader_charge_e": 1.43, "cell's_moment_μB": 0, "lowest_empty_level": {"over_the_film's_valence_edge_eV": 1.72, "share_on_the_guest": 0.57}, "film's_strain_energy_eV": 1.75, "atoms_within_3.6_Å_of_the_guest_xyz": "O -1.24 1.35 -1.24; O -0.70 -2.12 0.03; O -2.71 -0.43 -0.22; O 2.74 -0.98 0.64; O 1.38 0.49 2.63; O 0.79 -2.03 2.07; O -1.60 1.03 2.43; Si -0.71 -2.55 1.60; Si -2.69 0.58 -1.53; O 1.15 1.25 -2.73; O -1.54 -1.43 2.47"}, "hops": [{"top_eV": 2.35, "neighbours_at_the_top_Å": "O 2.21, O 2.24", "next_site_eV": 1.05, "neighbours_there_Å": "O 2.23, O 2.32, O 2.33, O 2.51, O 2.58", "guest_moves_Å": 6.8, "film's_largest_move_Å": 1.1, "lesser_sites_passed": 2}, {"top_eV": 2.0, "neighbours_at_the_top_Å": "O 2.02, O 2.15, O 2.17, O 2.56", "next_site_eV": 0.0, "neighbours_there_Å": "O 2.22, O 2.29, O 2.40, O 2.42, O 2.50", "guest_moves_Å": 6.0, "film's_largest_move_Å": 1.1}], "film's_bonds_changed_at_the_end": "none", "lasting_change_in_the_film_eV": 0.0}}}, "run_times": ["further relaxations at one charge, in r²SCAN at the searches' cutoff, in our DFT code, 2 runs (109 atoms): 76 s each on one H100.", "a stretch of the search for hops, in r²SCAN at the searches' cutoff, in our DFT code, 3 runs (109 atoms): 587 to 1,006 s each on one H100.", "single points in r²SCAN, with the search for lower states, in our DFT code, 7 runs (108 to 109 atoms): 79 to 696 s each on 8 vCPUs (AMD EPYC 9755).", "single points in r²SCAN, then r²SCAN+rVV10, then PBEsol, with the search for lower states, in our DFT code, 4 runs (109 atoms): 139 to 193 s each on 8 vCPUs (AMD EPYC 9755).", "single points in HSE06, then DD-PBE0, with the search for lower states, in our DFT code, 4 runs (109 atoms): 16 to 27 s each on one H100.", "relaxations of the film with the guest taken out, in r²SCAN at the searches' cutoff, in our DFT code, 3 runs (108 atoms): 122 to 330 s each on 4 vCPUs (AMD EPYC 9755)."]}